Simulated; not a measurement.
{"material": "amorphous SiO₂/largely crystalline HfO₂ with an oxide layer of 50% Dy and 50% Zr, at 3.6×10¹⁴ cations/cm²", "family": "thinner and thicker dipole layers between amorphous silica and largely crystalline hafnia", "design": {"dopant": "Dy", "codopant": "Zr", "share": 50, "cations": 4}, "added_cations_1e14_per_cm2": {"Dy": 1.81, "Zr": 1.81}, "method": "Learned potentials made this structure. NEP89 quenched the two films, and PET-MAD relaxed them, and then, with every mass set to 25 u, melted the middle of the stack at 5000 K, held it at 3200 K for 4.5 ps, cooled it to 1400 K in 9 ps and then to 100 K, and relaxed it. r²SCAN in our DFT code at 500 eV (PAW, Γ point, dipole correction) then relaxed it for up to 12 steps, towards 0.12 eV/Å. Atoms tagged 0 stayed where the potentials put them, and those tagged 2 moved as one body. The undoped stacks' and crystalline oxides' values were calculated beforehand in our DFT code, with the same PAW files. A threshold shift is the vacuum step of a blank, which is the same stack with a layer of HfO₂, less this stack's. The learned potential is poor for open 4f shells, so it melted Y in place of Dy, and only the DFT relaxation tells the two apart. There Dy is trivalent, with its 4f electrons held in the core, so their levels are left out of the gap. The blank's layer has as many cations as this one. What HSE06 adds to the blank is taken from a blank with eight. No cell was tested for whether bonds still join the silica to the hafnia.", "check_against_measurements": "At this dose the method failed its check. With La, Al and Y, mean shifts from the blank were 0.165 V off, where predicting no shift gives 0.166, though the three came out in the measured order. From the stack with no layer, which wasn't the check's zero, they were 0.05 V off. The measured values were interpolated or scaled from other doses, and the other elements and quantities are unchecked at this one. Measured with Dy alone, in other stacks: about −0.25 V from a 1 nm cap, of which an unknown share reached the interface (Van Elshocht et al., Journal of Vacuum Science and Technology B 27, 209, 2009). No measured shift was compared for Zr.", "limits": "There is no silicon channel, gate metal or fixed charge, and the layer was put at the interface by hand. The potentials have no explicit long-range electrostatics. PET-MAD's energies favour large dipoles more than r²SCAN's do, so it probably exaggerates differences between layers. The slab's free faces can set its gap. The melt's height is fixed by an assumed volume for each oxide, which the added thickness mostly repeats.", "note": "This is one small glass. Its step scatters from glass to glass by 0.6 to 1.2 V, depending on the layer, so only the mean of many is a prediction. A state's shares are as our DFT code divides it among the atoms, and another division would give other shares.", "caution": "Some of these results are doubtful; see the notes after them.", "zero_of_the_shifts": "The blank only adds HfO₂ to HfO₂, which should shift nothing, yet its vacuum step lies 0.21 ± 0.05 V from that of the stack with no layer, for an unknown cause. So the zero of these shifts is unsure by about that much, and those from the blank were mostly more negative than the measured ones. This layer's mean shift is negative from the blank and positive from the stack with no layer, so the calculation doesn't show which way it moves a threshold.", "threshold_shift_of_all_cells_V": {"mean": -0.064, "standard_error": 0.065, "cells": 128, "mean_from_the_stack_with_no_layer": 0.15}, "r2SCAN": {"vacuum_step_hafnia_less_silica_eV": -1.305, "slab_gap_eV": 4.456, "highest_filled_state_shares": {"O": 0.95, "Si": 0.0, "Hf": 0.05, "Zr": 0.0, "Dy": 0.0}, "lowest_empty_state_shares": {"O": 0.43, "Si": 0.01, "Hf": 0.54, "Zr": 0.0, "Dy": 0.02}, "threshold_shift_V": -0.106, "largest_force_left_eV_per_angstrom": 0.426, "dopants": {"Dy": {"effective_coordination_number": 4.68, "oxygen_bond_angstrom": 2.227, "share_of_its_oxygens_on_Si": 0.55, "share_of_its_oxygens_on_Hf": 0.55}, "Zr": {"effective_coordination_number": 4.31, "oxygen_bond_angstrom": 2.008, "share_of_its_oxygens_on_Si": 0.62, "share_of_its_oxygens_on_Hf": 0.38}}, "Si_O_Si_bridges": 42, "oxygens_on_one_Si": 12, "O_O_bonds": 0}, "structure_from_the_learned_potentials": {"cell_angstrom": [10.5, 10.5, 28.0], "elements": "O Si O Si O O Si Si O Si O Si O O O O Si O O O O Si Si O O O Si O O O O O Si O O O O Si O O O O Si O O Si Si Si O O O Si O O Si O O O O O O Si Si O O O O O Si Si Si Si O Hf O O Hf O O O Hf Hf O O O Hf O Hf O Hf O O Hf O O O O Hf O O O O O Hf Hf O O Hf Hf O O Hf Hf O Hf O O Hf O O O O O O O O Hf O Hf O Hf O O O O O O Hf O O O Hf Hf Hf Zr O O O Dy O O O Dy O Zr", "tags": "00111000011111000101011110011001010101110110101111110011011000000000001111222222211212111121222212111111212122222222212111122221112212121111211111111111111", "positions_angstrom": [[10.264, 2.8, 5.48], [2.263, 7.018, 7.024], [2.962, 4.489, 13.1], [7.712, 1.113, 13.292], [4.066, 8.796, 9.771], [3.798, 2.827, 8.269], [10.419, 5.594, 7.519], [8.931, 3.667, 5.988], [3.517, 6.931, 6.021], [5.501, 9.574, 12.645], [4.268, 0.874, 9.99], [4.5, 2.448, 9.739], [7.217, 6.377, 12.597], [6.016, 9.692, 11.092], [2.628, 7.058, 8.604], [5.298, 7.05, 7.845], [6.586, 6.3, 8.437], [7.696, 5.018, 15.217], [7.691, 7.498, 8.502], [8.888, 6.462, 10.59], [1.378, 5.684, 6.841], [9.293, 4.891, 15.447], [3.026, 0.342, 13.84], [8.892, 2.441, 9.84], [0.444, 0.191, 11.153], [4.754, 1.205, 6.328], [3.985, 2.627, 6.664], [7.474, 1.599, 11.788], [10.133, 8.743, 12.781], [5.816, 10.239, 8.298], [1.142, 0.468, 6.11], [3.988, 10.204, 12.691], [9.658, 3.0, 8.55], [1.329, 0.029, 13.781], [2.437, 2.69, 6.116], [5.216, 3.022, 13.305], [10.167, 6.987, 8.296], [7.552, 5.74, 11.181], [3.787, 3.115, 11.039], [6.666, 10.369, 13.515], [7.506, 3.908, 5.202], [1.559, 8.419, 10.56], [5.09, 10.005, 9.778], [3.308, 9.922, 7.42], [7.607, 2.204, 14.472], [5.055, 7.336, 6.258], [0.532, 9.521, 9.985], [9.062, 7.492, 9.354], [6.417, 5.833, 9.987], [6.131, 2.733, 9.785], [9.517, 8.952, 9.842], [3.715, 3.139, 12.686], [1.452, 8.335, 6.516], [1.031, 9.946, 8.516], [2.932, 7.7, 10.056], [9.38, 0.694, 13.416], [5.306, 8.948, 6.034], [3.407, 6.73, 11.231], [5.293, 8.086, 13.299], [5.923, 6.235, 5.392], [10.247, 4.506, 8.702], [1.723, 9.815, 7.095], [6.281, 4.722, 5.963], [6.855, 5.044, 7.453], [4.933, 3.802, 6.035], [8.547, 2.899, 7.371], [9.44, 5.187, 6.298], [0.447, 2.175, 7.965], [0.943, 2.064, 6.395], [4.836, 10.209, 6.992], [0.075, 10.239, 12.669], [7.513, 2.746, 10.66], [5.294, 2.765, 16.544], [0.755, 9.37, 17.592], [0.616, 6.476, 22.734], [0.611, 8.918, 22.796], [9.365, 2.53, 22.373], [2.361, 6.525, 20.776], [4.111, 6.475, 22.733], [2.362, 1.278, 20.792], [2.362, 7.771, 22.365], [4.091, 4.129, 17.579], [9.157, 0.427, 16.912], [9.362, 9.25, 20.983], [4.45, 7.927, 18.545], [5.864, 2.53, 22.374], [3.897, 0.151, 18.542], [5.91, 1.447, 18.482], [10.074, 5.545, 14.253], [2.619, 6.968, 18.67], [5.859, 6.529, 20.775], [7.536, 2.585, 18.367], [0.615, 5.113, 21.258], [2.362, 3.996, 20.976], [7.613, 8.918, 22.798], [0.613, 3.675, 22.792], [5.869, 8.09, 16.212], [9.362, 7.774, 22.366], [2.382, 3.023, 17.105], [9.936, 8.512, 16.469], [7.778, 7.843, 18.127], [8.101, 8.154, 14.912], [5.137, 5.516, 14.448], [9.379, 6.63, 18.695], [4.113, 10.364, 21.274], [0.631, 0.122, 19.185], [9.365, 6.526, 20.779], [0.78, 4.232, 17.48], [7.614, 10.366, 21.276], [5.864, 4.0, 20.979], [7.614, 1.233, 22.751], [2.363, 2.528, 22.374], [0.613, 10.365, 21.275], [9.366, 3.996, 20.974], [7.616, 5.112, 21.255], [0.616, 1.231, 22.75], [4.111, 8.916, 22.794], [9.077, 1.45, 18.721], [4.114, 1.23, 22.749], [2.464, 8.451, 17.161], [2.418, 5.527, 17.283], [9.724, 5.638, 16.896], [4.142, 5.448, 19.186], [5.864, 9.254, 20.986], [7.616, 3.675, 22.789], [5.863, 1.282, 20.792], [5.862, 7.772, 22.365], [2.901, 1.92, 13.453], [7.765, 9.147, 16.6], [7.574, 0.138, 19.208], [4.112, 5.112, 21.257], [2.362, 9.251, 20.983], [7.709, 5.514, 19.174], [9.364, 1.277, 20.793], [0.641, 7.781, 18.89], [7.611, 6.478, 22.729], [0.33, 2.593, 18.545], [2.299, 1.517, 18.538], [0.47, 5.252, 19.158], [1.483, 0.61, 16.801], [4.112, 3.673, 22.79], [6.024, 6.593, 18.535], [4.377, 9.364, 16.882], [6.609, 6.925, 14.393], [6.124, 3.635, 14.955], [4.174, 2.639, 18.927], [3.635, 10.333, 15.246], [10.042, 3.456, 15.873], [10.46, 1.371, 15.421], [2.206, 7.291, 14.132], [7.754, 4.15, 11.408], [5.649, 5.338, 17.114], [0.08, 7.572, 14.461], [6.141, 0.002, 17.038], [3.56, 6.382, 13.196]]}, "structure_after_r2SCAN": {"cell_angstrom": [10.5, 10.5, 28.0], "elements": "O Si O Si O O Si Si O Si O Si O O O O Si O O O O Si Si O O O Si O O O O O Si O O O O Si O O O O Si O O Si Si Si O O O Si O O Si O O O O O O Si Si O O O O O Si Si Si Si O Hf O O Hf O O O Hf Hf O O O Hf O Hf O Hf O O Hf O O O O Hf O O O O O Hf Hf O O Hf Hf O O Hf Hf O Hf O O Hf O O O O O O O O Hf O Hf O Hf O O O O O O Hf O O O Hf Hf Hf Zr O O O Dy O O O Dy O Zr", "tags": "00111000011111000101011110011001010101110110101111110011011000000000001111222222211212111121222212111111212122222222212111122221112212121111211111111111111", "positions_angstrom": [[10.264, 2.8, 5.48], [2.263, 7.018, 7.024], [2.799, 4.603, 12.972], [7.789, 1.141, 13.089], [3.986, 8.925, 9.753], [3.798, 2.827, 8.269], [10.419, 5.594, 7.519], [8.931, 3.667, 5.988], [3.517, 6.931, 6.021], [5.534, 9.616, 12.609], [4.413, 0.959, 10.058], [4.5, 2.525, 9.709], [6.996, 6.433, 12.632], [6.055, 9.598, 11.059], [2.628, 7.058, 8.604], [5.298, 7.05, 7.845], [6.586, 6.3, 8.437], [7.733, 5.153, 14.938], [7.691, 7.498, 8.502], [8.816, 6.494, 10.64], [1.378, 5.684, 6.841], [9.333, 5.175, 15.015], [3.037, 0.493, 13.566], [8.868, 2.56, 9.862], [0.5, 0.236, 11.03], [4.754, 1.205, 6.328], [3.985, 2.627, 6.664], [7.397, 1.566, 11.606], [10.0, 8.858, 12.625], [5.816, 10.239, 8.298], [1.142, 0.468, 6.11], [4.044, 10.326, 12.492], [9.658, 3.0, 8.55], [1.39, -0.019, 13.607], [2.437, 2.69, 6.116], [5.004, 2.998, 13.008], [10.167, 6.987, 8.296], [7.464, 5.805, 11.25], [3.59, 3.251, 10.838], [6.761, 10.404, 13.446], [7.506, 3.908, 5.202], [1.535, 8.384, 10.556], [5.117, 10.038, 9.785], [3.308, 9.922, 7.42], [7.679, 2.324, 14.156], [5.055, 7.336, 6.258], [0.527, 9.491, 9.952], [9.052, 7.475, 9.365], [6.402, 5.84, 9.985], [6.1, 2.92, 9.752], [9.509, 8.947, 9.82], [3.504, 3.266, 12.462], [1.452, 8.335, 6.516], [1.031, 9.946, 8.516], [2.939, 7.748, 10.021], [9.471, 0.846, 13.203], [5.306, 8.948, 6.034], [3.518, 6.78, 11.15], [5.233, 8.219, 13.395], [5.923, 6.235, 5.392], [10.247, 4.506, 8.702], [1.723, 9.815, 7.095], [6.281, 4.722, 5.963], [6.855, 5.044, 7.453], [4.933, 3.802, 6.035], [8.547, 2.899, 7.371], [9.44, 5.187, 6.298], [0.447, 2.175, 7.965], [0.943, 2.064, 6.395], [4.836, 10.209, 6.992], [0.091, 10.293, 12.525], [7.463, 2.848, 10.63], [5.577, 3.322, 16.114], [0.863, 10.096, 17.073], [0.864, 7.254, 22.113], [0.858, 9.696, 22.175], [9.613, 3.308, 21.752], [2.609, 7.304, 20.154], [4.359, 7.253, 22.111], [2.61, 2.056, 20.17], [2.609, 8.55, 21.743], [4.359, 4.908, 16.881], [9.637, 0.926, 16.34], [9.61, 10.028, 20.361], [4.504, 8.656, 18.215], [6.112, 3.308, 21.752], [4.188, 0.888, 18.188], [6.2, 2.225, 17.897], [9.982, 5.756, 13.7], [2.705, 7.648, 18.093], [6.107, 7.308, 20.154], [7.876, 3.302, 17.701], [0.862, 5.891, 20.636], [2.61, 4.774, 20.355], [7.861, 9.696, 22.176], [0.861, 4.453, 22.171], [6.013, 8.664, 16.116], [9.61, 8.552, 21.745], [2.642, 3.742, 16.454], [9.952, 8.858, 16.343], [7.916, 8.699, 17.884], [8.118, 8.245, 14.789], [4.989, 5.534, 14.341], [9.597, 7.423, 18.045], [4.36, 11.143, 20.652], [0.861, 0.886, 18.59], [9.613, 7.304, 20.158], [1.042, 4.915, 16.902], [7.862, 11.144, 20.655], [6.112, 4.779, 20.357], [7.862, 2.011, 22.129], [2.611, 3.306, 21.753], [0.86, 11.143, 20.653], [9.614, 4.774, 20.353], [7.864, 5.89, 20.634], [0.864, 2.009, 22.129], [4.358, 9.694, 22.173], [9.404, 2.163, 18.079], [4.362, 2.009, 22.128], [2.59, 9.152, 16.654], [2.648, 6.233, 16.636], [9.906, 6.19, 16.261], [4.382, 6.144, 18.536], [6.112, 10.032, 20.365], [7.864, 4.453, 22.167], [6.111, 2.06, 20.17], [6.11, 8.55, 21.743], [2.593, 2.032, 13.141], [7.89, 9.713, 16.201], [7.893, 0.912, 18.582], [4.36, 5.89, 20.636], [2.609, 10.029, 20.362], [7.935, 6.291, 18.536], [9.611, 2.055, 20.172], [0.85, 8.603, 18.454], [7.859, 7.256, 22.107], [0.696, 3.374, 18.107], [2.583, 2.299, 17.972], [0.797, 6.099, 18.497], [1.807, 1.293, 16.286], [4.36, 4.451, 22.169], [6.204, 7.435, 18.014], [4.539, 10.049, 16.637], [6.533, 7.048, 14.555], [6.245, 3.765, 14.351], [4.4, 3.427, 18.293], [3.832, 10.819, 14.935], [10.174, 3.852, 15.534], [10.939, 1.961, 14.797], [2.102, 7.445, 13.89], [7.654, 4.188, 11.53], [5.947, 6.182, 16.514], [-0.006, 7.718, 14.304], [6.347, 0.655, 16.56], [3.517, 6.483, 13.104]]}, "notes_on_the_results": {"known_limit": "Where our DFT code holds a lanthanide's 4f shell in the core, it uses pslibrary's PAW files with an added f projector. That projector was set by agreement with VASP, so a repeat in VASP isn't wholly independent. "}, "run_times": ["melt and quench of 2 cells with the learned potential PET-MAD, 64 runs (155 atoms): 1,913 to 5,503 s each on 4 vCPUs (AMD EPYC, Intel Xeon).", "r²SCAN relaxation in our DFT code, 128 runs (155 atoms): 96 to 713 s each on 16 vCPUs (AMD EPYC, Intel Xeon).", "HSE06 single point in our DFT code, 4 runs (155 atoms): 552 to 812 s each on 16 vCPUs (AMD EPYC)."]}